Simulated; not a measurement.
{"formula": "La3Co2ScO9", "space_group": "P-3m1", "property": "refractive index and optical absorption", "method": {"name": "r²SCAN+U by independent particles, moved to HSE06's gap, without excitons, local fields, phonons or spin–orbit coupling", "program": "dft"}, "notes": ["r²SCAN+U misplaces the f levels of La, so the transitions from or to them are unreliable.", "The onsets share the error of HSE06's gap. In our tests on eight compounds of Cr, Fe, Co or Ni without moments, HSE06's gap was always wider than the measured one, by 0.5 to 2.3 eV, about as much as it lay above plain r²SCAN's.", "The remaining notes are on the crystal's structure and ground state.", "In a compound of low-spin Fe, Co or Ni without moments, the gap in r²SCAN+U can be too wide as well as too narrow."], "caution": "Some of these results are doubtful; see the notes after them.", "values": {"refractive_index_at_long_wavelengths": 2.27, "electronic_permittivity": 5.15, "refractive_index_at_589_nm": 2.34, "birefringence_at_long_wavelengths": 0.002, "birefringence_at_589_nm": 0.002, "abbe_number": 24, "onset_of_direct_absorption_at_1_per_μm_eV": 4.01, "onset_above_band_gap_eV": 0.16, "onset_of_direct_absorption_at_10_per_μm_eV": 4.27, "direct_absorption_at_589_nm_per_μm": 0, "efficiency_of_an_ideal_solar_cell_0.5_μm_thick_by_direct_absorption_percent": 0.0}, "structure": {"cell": {"a": 5.455, "c": 6.738}, "sites": [["La", "1a", 0, 0, 0], ["La", "2d", "1/3", "2/3", 0.313], ["Co", "2d", "1/3", "2/3", 0.8347], ["Sc", "1b", 0, 0, 0.5], ["O", "3e", 0.5, 0, 0], ["O", "6i", 0.1724, 0.8276, 0.6775]], "relaxed_in": "r²SCAN+U (U = 2.3 eV on Co)", "starting_structure": "a calculated one from the Alexandria database"}, "ground_state": {"method": "r²SCAN+U", "program": "dft", "energy_above_hull_meV_per_atom": 35, "magnetic_order": "none"}, "notes_on_the_results": {"notes": ["The shift to HSE06's gap, of 1.34 eV, is probably set by d or f levels. It would then be false for the other transitions, and this spectrum far from the real one.", "Every transition is moved up by 1.34 eV, which makes the least direct gap 3.92 eV, as in HSE06. The band gap in HSE06 is 3.85 eV, and without phonons nothing is absorbed between the two.", "The transition across r²SCAN+U's least direct gap, at Γ, is forbidden or nearly so: its Kane energy 2|p|²/m is under 0.01 eV. The first transition at that point whose mean Kane energy is 1 eV or more lies 0.46 eV higher.", "The polarisations' onsets lie close together: their spread, from where one reaches 1 per μm to where all do, is 0.02 eV.", "Up to 11 eV, the mean ε₂, smoothed by 0.1 eV, has peaks of 3.1 at 4.5 eV, 3.3 at 5.0 eV and 7.6 at 8.2 eV.", "If this gap lies between the filled and the empty d levels of Co, HSE06 may overstate it, since in pyrite it sets such levels over 1 eV farther apart than GW does (Zhang and Jiang, 2021, Front. Chem. 9, 747972). The onsets would then be too high, and the index too low."], "on_the_method": {"known_error": "In our test on pyrite, in which so large a shift was set by d levels, this method put the edge of absorption over 1 eV too high."}}, "run_times": {"this_property": ["HSE06 single point with band energies (15 atoms, 72 k-points, bands at 1 k-point): 16 s on 16 vCPUs (AMD EPYC).", "r²SCAN+U single point with independent-particle optics (15 atoms, 288 k-points, 158 bands, k·p interpolation between the k-points): 4.0 min on 4 vCPUs (Intel Xeon).", "r²SCAN+U single point with independent-particle optics (15 atoms, 288 k-points, 1 k-point for the optics, 74 empty bands): 69 s on 4 vCPUs (Intel Xeon).", "Together these used 25 vCPU-minutes."]}}